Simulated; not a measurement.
{"fragment": "Ir(acac)(CO)2", "formula": "IrC7H7O4", "covered_by": "C2H5*, 8 in the cell, or 5.0 a nm²", "abbreviations": {"acac": "acetylacetonate, C5H7O2"}, "face": "Ir(111)", "about": "Part of a network of reactions for the thermal atomic layer deposition of Ir on itself. The slab was cut from the crystal at rev-vdW-DF2's lattice (a = 3.859 Å), and is 11.1 Å thick, with its lowest 67% of atoms held. In rev-vdW-DF2's tests of this slab with Cl, CO and an adatom, a finer k-mesh than the energies' moved an energy of adsorption by up to 0.02 eV (1.0%), a wider cell (where the site was the same) by 0.05 eV (2.3%), and more held layers by 0.06 eV (2.9%), where the percentages are of those energies' mean size.", "method": "Plane-wave PAW DFT in our DFT code. rev-vdW-DF2 made the structures and vibrations, from starts that learned potentials proposed, and r²SCAN+rVV10, optB88-vdW and RPBE are single points on those structures. optB88-vdW is close kin to rev-vdW-DF2, so their agreement shows little. RPBE has no dispersion, so it binds large fragments too weakly, to the slab and to each other. A star marks what is adsorbed. Energies are electronic, with no zero-point energy unless they say so. PET-MAD ran with D3 dispersion. The slab is Ir150, with its lowest 100 atoms held, in a cell of 1.61 nm² by 32.5 Å, with a dipole correction. Its k-mesh is 2×2 shifted for structures and 3×3 shifted for energies, which are extrapolated from a Gaussian smearing of 0.2 eV. Each energy had a search for lower electronic states. rev-vdW-DF2's also tested for a magnet, and the other methods have spin only where it found one. In a bond or a structure the slab's atoms are marked (s) and the layer's (l), and z is from the slab's highest atom under the layer alone. Atoms count as bonded within 1.22 times the sum of their covalent radii plus 0.1 Å, and hollows of different stacking aren't told apart. Wavenumbers are with the slab held still, so by the reduced mass the stretch of a bond to one of its atoms is too low, by up to about half where that atom is much the lighter. The layer is held still too, so the stretch of a heavy atom's bond to one of its light atoms can be several times too low. The layer's copies are spectators, and whatever the equation names is added to them. Every structure has that same count, which stay whole on the slab but are arranged anew, and its energy is taken against the layer alone, as its own search arranged it, which needn't be the lowest way. What is added can squeeze the spectators into the rest of a small cell, which can cost more than on a wide face at this coverage. Only a metal atom that is added, bare or in a complex, may bond to spectators, and not if one of its ligands is their like. Any other bond to one counts as another species, and so as another step. Whether such a layer would form, or last at a process's temperature, isn't tested here.", "the_layer_alone_in_rev-vdW-DF2": {"copies_by_their_bonds": {"C to 1 Ir": 8}}, "known_errors": ["Against 9 binding energies of H, O and small molecules on Ru, Rh and Ir, derived from measurements, the mean absolute error was 0.33 eV (29% of the mean size) in rev-vdW-DF2, 0.49 (43%) in r²SCAN+rVV10, 0.33 (29%) in optB88-vdW and 0.29 (25%) in RPBE. In rev-vdW-DF2, all of them were too strong. RPBE's error is mostly that of NH₃ and two alkanes, which it binds too weakly or not at all. In rev-vdW-DF2, 7 differences between them of over 0.2 eV (0.61 on average) were 25% off, and 100% had the right sign. So rev-vdW-DF2 missed our pass mark (0.2 eV and 25%, with differences under 50% off and 85% right in sign). Trends between faces are barely tested. No measured case had a halogen, a precursor or a large ligand, or was on Mo or a compound.", "In all 26 whole reactions that were checked against tabulated enthalpies (of metal halides, carbonyls and RuO₄), all four methods put the way from the gaseous precursor to the film too far uphill, by a mean 1.6 to 1.9 eV a molecule (47% to 57% of the mean size). Their spread doesn't show this error, and how it's shared among the steps is unknown.", "That check is of clean faces. Among spectators only two values were checked, water's binding among O on Ru and CO's barrier to burning among O on Rh (with 0.44 of a layer, against the measured 0.5), and the mean absolute error was 0.18 eV (20% of the mean size) in rev-vdW-DF2, 0.33 (37%) in r²SCAN+rVV10, 0.18 (21%) in optB88-vdW and 0.27 (30%) in RPBE. These are too few for a pass.", "A lower arrangement may exist. A fragment that is no step's reactant has seldom had such a start.", "Of 161 random states and tops on covered faces, a search twice as long from another seed found one lower by over 0.1 eV for 29 (18%), by 1.12 eV at most, and only a higher one for 25. It found one for 1 of the 2 that had none.", "In 14 random cases with no spin in the narrower cells, VASP's r²SCAN+rVV10 gave the saddles' heights over their two ends within 0.008 eV of this program's on average (1.0% of their mean size), and 0.04 eV at worst."], "search": "The learned potential PET-MAD relaxed 56 starts, and then 64 changes to the lowest. The starts brought the free molecule down onto the layer or into a hole in it, or took its poses from the clean face, so a lower form may lie behind a barrier. Another learned potential relaxed the lowest again. DFT relaxed 4 of the proposed structures.", "reaction": "Ir(acac)(CO)2(g) → Ir(acac)(CO)2*", "its_energy_eV": {"covered": {"rev-vdW-DF2": -1.41, "r²SCAN+rVV10": -2.03, "optB88-vdW": -1.41, "RPBE": 1.73, "range": "3.76 eV, 229% of their mean size (0.62 eV without RPBE)", "signs": "differ, but only by RPBE's"}, "clean": {"rev-vdW-DF2": -2.99, "r²SCAN+rVV10": -3.57, "optB88-vdW": -3.0, "RPBE": -0.96}}, "rise_from_the_clean_face_eV": {"rev-vdW-DF2": 1.58, "r²SCAN+rVV10": 1.53, "optB88-vdW": 1.59, "RPBE": 2.7, "range": "1.17 eV, 63% of their mean size (0.06 eV without RPBE)", "signs": "agree"}, "entrance": {"about": "A rough estimate of what it costs to get through the layer. PET-MAD pressed the molecule through the layer onto the slab and lifted it off in several ways, and DFT relaxed only the highest point of the lowest one or two, with the height of its centre held and springs that keep its bonds from stretching far, which can raise it. A point whose layer then moved by over 0.8 Å is passed over, so the easiest way in may be lower. It lay 2.0 Å from the slab. That is no saddle, it includes any rearranging of the layer, and the factor has no entropy. The layer moved by up to 0.6 Å in that relaxation, so a point further in may lie higher.", "above_the_free_molecule_eV": {"rev-vdW-DF2": 0.83, "r²SCAN+rVV10": 0.36, "optB88-vdW": 0.74, "RPBE": 3.7, "range": "3.34 eV, 237% of their mean size (0.47 eV without RPBE)", "signs": "agree"}, "°C": [200, 300, 400], "log10_Boltzmann_factor": {"rev-vdW-DF2": [-8.9, -7.3, -6.2], "r²SCAN+rVV10": [-3.8, -3.1, -2.7], "optB88-vdW": [-7.9, -6.5, -5.6], "RPBE": [-39.4, -32.5, -27.7], "range": [35.6, 29.4, 25.0], "range_without_RPBE": [5.1, 4.2, 3.5]}}, "in_rev-vdW-DF2": {"bonded": "Ir to 3 Ir; C to 1 Ir (×2)", "bonded_on_the_clean_face": "Ir to 3 Ir; C to 1 Ir (×2)", "bonds_to_the_slab_Å": {"Ir1–Ir(s)": [2.68, 2.72, 2.74], "C16–Ir(s)": [1.94], "C18–Ir(s)": [1.94]}, "own_bonds_Å": {"C2–C6": 1.5, "Ir1–O7": 2.06, "C6–O7": 1.29, "C6–C8": 1.4, "C8–C10": 1.4, "C10–C11": 1.5, "Ir1–O15": 2.06, "C10–O15": 1.29, "Ir1–C16": 2.05, "C16–O17": 1.19, "Ir1–C18": 2.05, "C18–O19": 1.19}, "bader_charge_e": -0.35, "bader_charges_e": {"Ir1": 0.7, "C2": 0.02, "C6": 0.74, "O7": -1.06, "C8": -0.04, "C10": 0.73, "C11": 0.02, "O15": -1.07, "C16": 0.8, "O17": -1.1, "C18": 0.81, "O19": -1.1}, "work_function_eV": {"the_layer_alone": 4.59, "with_it": 4.05}, "wavenumbers_cm-1": "49 64 79 81 86 104 108 116 125 128 162 188 206 227 238 253 258 267 408 420 431 444 458 491 512 529 556 588 639 673 776 929 936 998 1009 1012 1017 1179 1264 1342 1346 1371 1409 1418 1426 1435 1517 1527 1759 1778 2949 2952 3011 3017 3051 3056 3113", "to_the_nearest_spectators_Å": ["O15–H(l) 2.39", "O17–H(l) 2.43", "O17–H(l) 2.48"], "structure_Å": "Ir1 0.00 0.00 2.16; C2 0.16 2.86 5.41; H3 0.40 3.72 4.77; H4 -0.53 3.17 6.21; H5 1.10 2.52 5.87; C6 -0.40 1.74 4.58; O7 0.15 1.61 3.43; C8 -1.41 0.92 5.10; H9 -1.82 1.17 6.08; C10 -1.91 -0.24 4.48; C11 -2.98 -1.04 5.16; H12 -3.75 -1.33 4.42; H13 -3.45 -0.49 5.99; H14 -2.54 -1.97 5.55; O15 -1.51 -0.73 3.36; C16 0.38 -2.01 1.99; O17 0.58 -2.73 2.91; C18 1.97 0.51 1.94; O19 2.76 0.60 2.83; Ir(s) -1.20 0.64 -0.15; Ir(s) 0.16 -1.78 0.08; Ir(s) 1.58 0.68 0.05; H(l) -3.28 0.62 2.47; H(l) 0.31 -5.05 2.26; H(l) 2.38 -4.15 1.95"}, "run_times": ["a search for a fragment's layers with the learned potential PET-MAD (262 atoms): 10,130 s on 16 vCPUs (Intel Xeon).", "anneals by molecular dynamics, and relaxations with a learned potential, and not DFT (206 atoms): 60 s on one shared H100.", "relaxations with a learned potential, and not DFT, 2 runs (206 to 225 atoms): 1 to 2 s each on one shared H100.", "rev-vdW-DF2 relaxation of a slab in our DFT code, 8 runs (206 to 225 atoms): 205 to 1,217 s each on 16 vCPUs (AMD EPYC, Intel Xeon).", "rev-vdW-DF2 single point on a slab in our DFT code, with a search for lower electronic states, 4 runs (206 to 225 atoms): 810 to 1,557 s each on 32 vCPUs (AMD EPYC, Intel Xeon).", "a search for a fragment's poses with the learned potential PET-MAD (169 atoms): 3,458 s on 16 vCPUs (AMD EPYC).", "a search for a fragment's poses among spectators with the learned potential PET-MAD (225 atoms): 4,493 s on 16 vCPUs (AMD EPYC).", "r²SCAN+rVV10 single point on a slab in our DFT code, with a search for lower electronic states, 3 runs (206 to 225 atoms): 415 to 870 s each on 32 vCPUs (AMD EPYC, Intel Xeon).", "optB88-vdW single point on a slab in our DFT code, with a search for lower electronic states, 3 runs (206 to 225 atoms): 136 to 211 s each on 32 vCPUs (AMD EPYC, Intel Xeon).", "RPBE single point on a slab in our DFT code, with a search for lower electronic states, 3 runs (206 to 225 atoms): 108 to 228 s each on 32 vCPUs (AMD EPYC, Intel Xeon).", "rev-vdW-DF2 single point on a slab in our DFT code, with a search for lower electronic states (206 atoms): 124 s on 16 vCPUs (AMD EPYC).", "rev-vdW-DF2 force constants of an adsorbate by finite differences in our DFT code, 4 runs (225 atoms): 1,640 to 3,714 s each on 16 vCPUs (AMD EPYC, Intel Xeon).", "rev-vdW-DF2 relaxation with a molecule's height held in our DFT code, with the learned potential PET-MAD choosing the steps (225 atoms): 1,372 s on 16 vCPUs (Intel Xeon)."]}